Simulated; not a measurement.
{"formula": "PdGa8", "space_group": "I4/mmm", "property": "optical response and colour of a metal", "method": {"name": "r²SCAN", "program": "dft", "known_error": "In our tests on 21 metals, its reflectance near 633 nm missed the measured one by 4 percentage points in the median, but by 19 to 28 in copper, TiN and AuAl₂, and in an earlier test by 38 in VN."}, "notes": ["The spectrum is that of independent particles, without local fields or spin–orbit coupling. The free electrons' damping isn't calculated, but taken as 0.1 eV. The transitions between bands are smeared by 0.1 eV, and their lifetimes, which would smooth peaks and dips, are left out.", "A reflectance is a flat surface's at normal incidence, and the colour is that of its mirror reflection in daylight. They and ε are means over polarisations. The film is free-standing and has that mean ε, and the sunlight is AM1.5G. The sphere is far smaller than the wavelength, and a value for a range is a mean over photon energy.", "The lowest plasmon is taken as the first energy at which ε₁ rises through zero with an ε₂ under 2, or under 5 if that zero is sharp. The strongest peak of energy loss can lie far higher. Over 8 eV ε₁ often grazes zero, so the plasmon can be many eV wide, and another zero could have counted. Its energy hasn't been tested against measurement."], "structure": {"cell": {"a": 10.85, "c": 2.706}, "sites": [["Pd", "2a", 0, 0, 0], ["Ga", "8h", 0.3477, 0.3477, 0], ["Ga", "8i", 0.3321, 0, 0]], "relaxed_in": "r²SCAN", "starting_structure": "a calculated one from the Alexandria database"}, "values": {"unscreened_plasma_energy_of_free_electrons_eV": 9.21, "least_unscreened_plasma_energy_over_polarisations_eV": 8.68, "polarisation_of_plasmon_and_onset": "along c", "lowest_plasmon_eV": 13.62, "interband_onset_eV": null, "reflectance_percent": {"450 nm": 86, "550 nm": 87, "633 nm": 87, "650 nm": 87}, "permittivity_at_633_nm": {"ε1": -41, "ε2": 21}, "interband_ε2": {"0.5 eV": 218, "0.75 eV": 112, "1 eV": 56, "1.25 eV": 40, "1.5 eV": 32, "2 eV": 20, "3 eV": 7.4, "5 eV": 2.5}, "plasmonic_quality_−ε1/ε2_at_633_nm": 1.9, "colour_CIELAB": {"L*": 95, "a*": 0, "b*": 0, "C*": 0}, "sunlight_absorbed_by_an_opaque_piece_percent": 11, "daylight_through_a_10_nm_film_percent": 12, "width_of_hyperbolic_range_eV": 0.0, "absorption_of_a_small_sphere_in_water_um2_per_um3": {"400 to 700 nm": 4.4, "700 to 1350 nm": 0.98}, "mean_interband_ε2_from_800_to_2500_nm": 79}, "ground_state": {"method": "r²SCAN", "program": "dft", "energy_above_hull_meV_per_atom": 187, "magnetic_order": "none"}, "notes_on_the_results": {"notes": ["The free electrons' plasma energy is 9.21 eV (8.7 across c and 10.2 along c). The plasmon is given for light polarised along c, where the crystal conducts best. With the transitions between bands, the lowest plasmon lies at 13.62 eV, where that polarisation's ε₁ rises through zero and ε₂, with the free electrons' part, is 0.30.", "For light polarised along c, the ε₂ of the transitions between bands is already over 1 at 0.3 eV, the lowest energy that is looked at, so no onset is given. A clear window, in which it stays under 1 just above the plasmon, is looked for only where the plasmon lies under 5 eV.", "At 633 nm, by axis, ε is −37 + 27i across c and −48 + 10i along c. Depending on the polarisation, it reflects 84% across c and 94% along c, a contrast of 11 points by the unrounded values.", "The absorption of a small sphere of it in water has no strong, clear peak between 0.5 and 5 eV, but rises to 68 μm² per μm³ by 5 eV. The sphere's plasmon needs ε₁ near −3.5 and a small ε₂."]}, "run_times": {"this_property": ["r²SCAN single point with independent-particle optics (9 atoms, 648 k-points, 116 bands, k·p interpolation between the k-points): 2.2 min on 4 vCPUs (Intel Xeon)."]}}